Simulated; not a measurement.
{"formula": "Zr3Pt", "space_group": "Pm-3n", "property": "orbital make-up of the electronic states", "method": {"name": "r²SCAN, with Löwdin's projections of the states", "program": "our DFT code", "known_error": "In our tests on 61 crystals, our DFT code and VASP agreed within 0.05 eV on a centre and 1 point on a share nine times in ten, but another choice of orbitals often changes a share by 10 to 60% of itself, and typically moves a centre by 0.1 eV, or by 0.3 for an early metal's d and 0.7 for a metal's p."}, "notes": ["Our DFT code projects the states on free atoms' orbitals, made orthogonal by Löwdin's method, and our own script averages over energy, so counts and shares are approximate.", "A shell's centre is the mean energy of the middle 80% of its filled states, over all its element's atoms, and its marks are the means around their 10% and 90% points. Its count includes its share of the bonds, so a formally empty shell has one too.", "Energies are from the Fermi level, and states are counted down to −12 eV, or −17 for Zr 4d. A shell may have gaps between its marks, so its centre is a mean and needn't be a level. Weight in a distant band can pull a mark far out, and the centre too.", "Densities of states are of both spins, and are converged to about 5%, except beside narrow peaks and in dips. Those at the Fermi level are averaged over about 0.1 eV, so beside a steep edge they take in its tail.", "The rest of the states lies in shells that aren't named, such as most elements' outer s, or in no orbital, as between the atoms. Most metals' empty p shells aren't projected on, so their neighbours' counts and shares take in part of that weight.", "These states are calculated without spin–orbit coupling, which would split Pt 5d."], "caution": "The crystal's structure or ground state is in some doubt; see the notes after the results.", "values": {"filled_shells": {"Zr 4d": {"electrons_per_atom": 3.1, "centre_eV": -1.51, "lower_mark_eV": -4.1, "upper_mark_eV": -0.3}, "Pt 5d": {"electrons_per_atom": 8.8, "centre_eV": -3.65, "lower_mark_eV": -4.2, "upper_mark_eV": -2.4}}, "states_at_the_fermi_level_per_eV_per_atom": 1.21, "mean_states_per_eV_per_atom_in_ranges_from_the_fermi_level": {"−1.5 to 0 eV": 1.27, "−0.3 to 0 eV": 1.15, "0 to 0.3 eV": 0.95, "0 to 1.5 eV": 0.88}, "shares_at_the_fermi_level_percent": {"Zr 4d": 79, "Pt 5d": 5, "the rest": 15}, "states_at_the_fermi_level_per_eV_per_atom_of_its_element": {"Zr 4d": 1.28, "Pt 5d": 0.25}}, "structure": {"cell": {"a": 5.442}, "sites": [["Zr", "6c", 0.25, 0, 0.5], ["Pt", "2a", 0, 0, 0]], "relaxed_in": "r²SCAN", "starting_structure": "a calculated one from the Alexandria database"}, "ground_state": {"method": "r²SCAN", "program": "our DFT code", "energy_above_hull_meV_per_atom": 31, "magnetic_order": "none"}, "notes_on_the_results": {"notes": ["Within 1.5 eV of the Fermi level the density of states, per eV and atom and averaged over about 0.1 eV, is highest (1.94) at +1.25 eV. Within 1.5 eV of the Fermi level it is lowest (0.42) at the lower end of that range.", "The remaining notes are on the crystal's structure and ground state.", "The crystal lies 31 meV per atom above another structure of this formula, one from our own calculations in space group I-42m."]}, "run_times": {"this_property": ["Our DFT code, r²SCAN single point with density of states (8 atoms, 7×7×7 k-mesh, 12×12×12 k-mesh for the density of states): 20 s on 4 vCPUs (AMD EPYC)."]}}